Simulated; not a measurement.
{"formula": "Sc2GaGe2", "space_group": "P4/mbm", "property": "plasma frequency and Fermi velocity", "method": {"name": "r²SCAN", "program": "The DFT code and BoltzTraP2 26.3.1", "known_error": "In our tests on 28 metals, its plasma frequencies missed the measured ones by 13% in the median and were mostly too high, most of all in the magnets Fe and FeSn, at 1.7 and 2.6 times the measured."}, "notes": ["BoltzTraP2 interpolated the bands from 288 irreducible k-points. The sums over the Fermi surface are at 300 K, without spin–orbit coupling. The plasma frequency is Drude's, unscreened. All electrons are taken to have one mean free path λ, which isn't calculated. Correlations that make electrons heavier are left out."], "structure": {"cell": {"a": 6.811, "c": 3.983}, "sites": [["Sc", "4g", 0.1775, 0.6775, 0], ["Ga", "2b", 0, 0, 0.5], ["Ge", "4h", 0.372, 0.872, 0.5]], "relaxed_in": "r²SCAN", "starting_structure": "a calculated one from the Alexandria database"}, "values": {"plasma_frequency_eV": 3.86, "rms_fermi_velocity_1e5_m_per_s": 4.82, "resistivity_times_mean_free_path_1e-16_ohm_m2": 16.8, "lowest_plasma_frequency_eV": 3.61, "highest_plasma_frequency_eV": 3.98, "resistivity_times_mean_free_path_along_best_axis_1e-16_ohm_m2": 16.2, "resistivity_times_mean_free_path_along_worst_axis_1e-16_ohm_m2": 18.3}, "ground_state": {"method": "r²SCAN", "program": "dft", "energy_above_hull_meV_per_atom": 60, "magnetic_order": "none"}, "notes_on_the_results": {"notes": ["The plasma frequency is 3.98 eV in the ab plane and 3.61 along c, with a root mean square of 3.86. On their own k-mesh, these sums have 0.45 states per eV and atom at the Fermi level.", "The resistivity times λ is 16.2 × 10⁻¹⁶ Ω m² in the ab plane and 18.3 along c, with a harmonic mean of 16.8."]}, "run_times": {"this_property": ["r²SCAN single point with band energies (10 atoms, 224 k-points, bands at 54 k-points): 20 s on 4 vCPUs (Intel Xeon).", "r²SCAN single point with band energies, 4 runs (10 atoms, 224 k-points): from 10 s (bands at 288 k-points) to 17 s (bands at 320 k-points) on 16 vCPUs, summing to 54 s.", "BoltzTraP2, band interpolation and Boltzmann transport, 3 runs (10 atoms, 5 bands): from 3 s (288 irreducible k-points) to 4 s (120 irreducible k-points) on 4 vCPUs (AMD EPYC), summing to 11 s.", "Together these used 16 vCPU-minutes."]}}